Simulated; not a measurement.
{"formula": "Gd2Ti2O7", "space_group": "Fd-3m", "property": "a calculation that gave no result", "of": {"calculation": "the phonons' Boltzmann equation", "settings": {"functional": "r2SCAN", "temperature": 300, "grain": 100}}, "method": {"name": "the phonons' Boltzmann equation, for the crystal as relaxed in r²SCAN", "program": "dft"}, "notes": ["The remaining notes are on the crystal's structure and ground state.", "In a wide-gap oxide of Ti, V, Nb, Ta, Mo or W, the gap in r²SCAN is typically 0 to 15% below the measured edge of absorption, by our tests.", "r²SCAN can choose the wrong magnetic order, or give one to a crystal that really has none."], "caution": "The crystal's structure or ground state is in some doubt; see the notes after the results.", "structure": {"origin_choice": 2, "cell": {"a": 10.178}, "sites": [["Gd", "16c", 0, 0, 0], ["Ti", "16d", 0.5, 0.5, 0.5], ["O", "8a", 0.125, 0.125, 0.125], ["O", "48f", 0.4225, 0.125, 0.125]], "relaxed_in": "r²SCAN", "starting_structure": "a calculated one from the Materials Project"}, "ground_state": {"method": "r²SCAN", "program": "dft", "energy_above_hull_meV_per_atom": 0, "magnetic_order": "antiferromagnetic"}, "notes_on_the_results": {"notes": ["The conductivity isn't settled, since in 2 of the 16 pairs of displaced supercells the electrons settled with other magnetic moments than the crystal's at rest.", "The remaining notes are on the crystal's structure and ground state.", "Learned potentials relaxed some other structures of this formula and put them higher, and DFT didn't calculate them, so one may still be lower."]}, "run_times": {"this_calculation": ["Drawing of randomly displaced supercells: 1 s on 4 vCPUs (AMD EPYC).", "r²SCAN single point, 40 runs (spin-polarised): from 41 s (66 atoms, 4 k-points) to 2.3 h (88 atoms, 2 k-points) on 16 vCPUs, summing to 7.7 h.", "Together these used 124 vCPU-hours."]}}